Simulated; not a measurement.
{"material": "amorphous SiO₂/largely crystalline HfO₂ with an oxide layer of 50% Gd and 50% Sc, at 3.6×10¹⁴ cations/cm²", "family": "thinner and thicker dipole layers between amorphous silica and largely crystalline hafnia", "design": {"dopant": "Gd", "codopant": "Sc", "share": 50, "cations": 4}, "added_cations_1e14_per_cm2": {"Gd": 1.81, "Sc": 1.81}, "method": "Learned potentials made this structure. NEP89 quenched the two films, and PET-MAD relaxed them, and then, with every mass set to 25 u, melted the middle of the stack at 5000 K, held it at 3200 K for 4.5 ps, cooled it to 1400 K in 9 ps and then to 100 K, and relaxed it. r²SCAN in VASP at 420 eV (PAW, Γ point, dipole correction) then relaxed it for up to 12 steps, towards 0.12 eV/Å. Atoms tagged 0 stayed where the potentials put them, and those tagged 2 moved as one body. A threshold shift is the vacuum step of a blank, which is the same stack with a layer of HfO₂, less this stack's. The learned potential is poor for open 4f shells, so it melted Y in place of Gd, and only the DFT relaxation tells the two apart. There Gd is trivalent, with its 4f electrons held in the core, so their levels are left out of the gap. Our DFT code has no PAW file of Eu, Gd or Yb with 4f in the core, so VASP calculated these cells. The undoped ones are our DFT code's. The blank's layer has as many cations as this one. What HSE06 adds to the blank is taken from a blank with eight. No cell was tested for whether bonds still join the silica to the hafnia.", "check_against_measurements": "At this dose the method failed its check. With La, Al and Y, mean shifts from the blank were 0.165 V off, where predicting no shift gives 0.166, though the three came out in the measured order. From the stack with no layer, which wasn't the check's zero, they were 0.05 V off. The measured values were interpolated or scaled from other doses, and the other elements and quantities are unchecked at this one. Measured with Gd alone, in other stacks: about −0.35 V from a cap of unknown dose, though +0.11 V without the gate's silicon overlayer (Caraveo-Frescas et al., Applied Physics Letters, 2012). Measured with Sc alone, in other stacks: −0.05 V for a whole film of its oxide, with fixed charge taken out (Adachi et al., ECS Transactions 11(4), 157, 2007).", "limits": "There is no silicon channel, gate metal or fixed charge, and the layer was put at the interface by hand. The potentials have no explicit long-range electrostatics. PET-MAD's energies favour large dipoles more than r²SCAN's do, so it probably exaggerates differences between layers. The slab's free faces can set its gap. The melt's height is fixed by an assumed volume for each oxide, which the added thickness mostly repeats.", "note": "This is one small glass. Its step scatters from glass to glass by 0.6 to 1.2 V, depending on the layer, so only the mean of many is a prediction. A state's shares are of its weight inside VASP's PAW spheres, and another division would give other shares.", "zero_of_the_shifts": "The blank only adds HfO₂ to HfO₂, which should shift nothing, yet its vacuum step lies 0.21 ± 0.05 V from that of the stack with no layer, for an unknown cause. So the zero of these shifts is unsure by about that much, and those from the blank were mostly more negative than the measured ones. This layer's mean shift is negative from the blank and positive from the stack with no layer, so the calculation doesn't show which way it moves a threshold.", "threshold_shift_of_all_cells_V": {"mean": -0.132, "standard_error": 0.083, "cells": 128, "mean_from_the_stack_with_no_layer": 0.081}, "r2SCAN": {"vacuum_step_hafnia_less_silica_eV": -2.753, "slab_gap_eV": 0.644, "highest_filled_state_shares": {"Si": 0.02, "O": 0.98, "Hf": 0.0, "Sc": 0.0, "Gd": 0.0}, "lowest_empty_state_shares": {"Si": 0.0, "O": 0.21, "Hf": 0.74, "Sc": 0.04, "Gd": 0.01}, "threshold_shift_V": 0.584, "largest_force_left_eV_per_angstrom": 0.136, "dopants": {"Gd": {"effective_coordination_number": 5.64, "oxygen_bond_angstrom": 2.301, "share_of_its_oxygens_on_Si": 0.27, "share_of_its_oxygens_on_Hf": 0.82}, "Sc": {"effective_coordination_number": 5.46, "oxygen_bond_angstrom": 2.113, "share_of_its_oxygens_on_Si": 0.25, "share_of_its_oxygens_on_Hf": 0.83}}, "Si_O_Si_bridges": 44, "oxygens_on_one_Si": 8, "O_O_bonds": 0}, "structure_from_the_learned_potentials": {"cell_angstrom": [10.5, 10.5, 28.0], "elements": "Si Si O O Si O Si O Si Si O O O O O O Si O O Si O O Si O O O O O Si O O O O Si O O Si Si O O Si O Si Si O O Si Si O O O O O O Si O O O O O O O Si O O Si O Si Si O O Si O O O O O O Hf O Hf O O O Hf O O O O O O O Hf O O Hf O O O Hf O Hf Hf Hf Hf O Hf O Hf Hf O Hf O O O O O Hf O O Hf Hf O O Hf Hf O O O O O O O O O Hf Hf O O O Hf O Hf Hf O O Sc Gd Gd O O Sc O O", "tags": "0101000011100001110111100100111111100110000111000101011000111001111011102221111221112111112212221111212212212112212121122121211112111222112111121111111111", "positions_angstrom": [[4.026, 0.804, 6.104], [9.183, 4.062, 10.524], [7.85, 9.579, 5.258], [6.786, 7.362, 10.335], [6.425, 9.243, 6.016], [7.815, 1.216, 8.472], [9.622, 6.257, 5.933], [5.628, 2.714, 8.751], [2.773, 7.233, 12.498], [2.637, 2.608, 10.7], [9.538, 5.61, 11.119], [0.784, 2.546, 5.413], [5.471, 4.987, 5.464], [0.204, 5.222, 5.233], [9.85, 6.064, 7.552], [4.742, 7.609, 8.587], [6.942, 2.168, 9.484], [1.894, 9.837, 9.444], [6.724, 6.075, 7.525], [5.939, 6.676, 8.954], [10.121, 4.09, 9.242], [3.744, 3.652, 10.249], [0.392, 3.16, 12.623], [9.876, 7.841, 5.586], [8.093, 5.905, 5.424], [2.357, 8.661, 11.815], [2.8, 4.302, 5.352], [1.184, 4.244, 7.426], [6.911, 8.06, 11.775], [6.311, 1.324, 10.718], [1.332, 5.975, 9.577], [2.102, 1.9, 9.364], [9.524, 3.089, 11.789], [4.754, 4.048, 9.038], [5.591, 5.248, 9.667], [3.598, 0.368, 7.638], [8.024, 10.09, 8.382], [0.434, 6.419, 10.868], [4.292, 6.893, 12.277], [4.524, 2.376, 5.948], [1.084, 0.961, 5.716], [5.212, 10.276, 5.632], [9.383, 9.387, 5.828], [9.069, 9.882, 11.348], [0.347, 4.33, 13.715], [3.039, 1.445, 11.801], [1.238, 4.073, 5.814], [2.177, 0.593, 8.426], [4.113, 4.438, 7.605], [6.114, 1.522, 13.342], [6.049, 7.687, 5.617], [1.418, 6.282, 12.173], [2.629, 0.649, 5.236], [8.445, 9.667, 9.878], [6.667, 0.613, 12.11], [6.734, 9.429, 7.618], [9.28, 9.691, 7.433], [1.032, 0.646, 7.304], [7.765, 3.469, 10.045], [1.53, 3.478, 11.51], [0.217, 7.965, 10.484], [10.432, 10.447, 5.135], [4.257, 4.004, 6.048], [8.305, 0.558, 12.143], [6.853, 7.272, 13.243], [1.253, 9.195, 10.753], [8.566, 8.473, 12.07], [0.467, 5.274, 8.446], [2.456, 1.403, 13.317], [6.179, 9.533, 12.026], [0.159, 10.21, 11.463], [6.55, 6.152, 5.931], [5.519, 9.768, 22.053], [7.985, 8.349, 20.711], [2.97, 9.892, 22.166], [5.96, 6.298, 16.239], [5.048, 8.758, 15.63], [1.487, 3.018, 18.477], [0.483, 4.676, 17.905], [10.493, 9.92, 22.209], [9.821, 1.346, 21.856], [2.465, 10.425, 14.01], [0.296, 8.201, 20.239], [9.015, 9.833, 14.651], [9.588, 4.683, 21.724], [1.359, 6.552, 18.338], [7.394, 4.092, 15.766], [10.304, 2.927, 16.781], [4.64, 3.997, 15.716], [0.279, 4.768, 20.033], [3.081, 6.55, 22.094], [8.009, 4.497, 20.54], [8.3, 10.246, 16.616], [0.585, 3.008, 22.003], [8.454, 6.375, 22.184], [6.741, 9.954, 20.483], [1.526, 9.978, 18.573], [9.436, 6.308, 15.34], [5.408, 4.997, 20.075], [0.845, 5.998, 14.551], [5.549, 1.293, 20.248], [5.701, 8.24, 17.611], [4.224, 8.232, 21.605], [1.914, 3.004, 20.477], [0.652, 9.742, 14.863], [2.737, 8.259, 20.19], [1.626, 9.955, 20.56], [0.828, 1.749, 13.35], [4.276, 1.046, 21.857], [0.524, 1.189, 17.895], [2.671, 6.926, 14.153], [9.646, 8.024, 21.761], [0.394, 6.435, 22.065], [4.064, 7.02, 17.865], [2.815, 4.797, 20.25], [3.893, 2.937, 17.996], [5.802, 1.736, 22.865], [5.119, 1.384, 18.194], [0.24, 7.993, 14.033], [8.672, 2.955, 22.565], [6.95, 6.324, 20.667], [7.889, 6.096, 16.657], [8.06, 0.865, 21.136], [0.268, 1.213, 20.116], [4.344, 4.933, 21.759], [2.859, 3.063, 16.165], [1.682, 4.843, 16.139], [6.931, 6.588, 18.514], [7.567, 1.485, 15.847], [3.5, 3.01, 21.928], [10.325, 10.16, 16.655], [6.5, 2.833, 18.14], [5.436, 8.386, 19.886], [5.573, 6.762, 22.041], [2.754, 1.141, 20.336], [1.708, 6.459, 20.496], [8.324, 2.913, 17.173], [6.706, 10.111, 18.219], [6.032, 4.288, 22.545], [2.032, 8.8, 16.07], [2.464, 8.259, 17.932], [3.218, 2.478, 14.239], [6.013, 2.586, 15.025], [6.862, 2.802, 21.626], [8.942, 1.131, 18.061], [4.924, 1.298, 16.123], [3.667, 10.189, 15.804], [4.966, 6.95, 14.4], [5.079, 4.919, 17.902], [4.095, 9.791, 17.817], [8.979, 4.854, 17.841], [8.667, 7.977, 14.171], [2.068, 1.209, 16.434], [7.76, 8.226, 16.447]]}, "structure_after_r2SCAN": {"cell_angstrom": [10.5, 10.5, 28.0], "elements": "Si Si O O Si O Si O Si Si O O O O O O Si O O Si O O Si O O O O O Si O O O O Si O O Si Si O O Si O Si Si O O Si Si O O O O O O Si O O O O O O O Si O O Si O Si Si O O Si O O O O O O Hf O Hf O O O Hf O O O O O O O Hf O O Hf O O O Hf O Hf Hf Hf Hf O Hf O Hf Hf O Hf O O O O O Hf O O Hf Hf O O Hf Hf O O O O O O O O O Hf Hf O O O Hf O Hf Hf O O Sc Gd Gd O O Sc O O", "tags": "0101000011100001110111100100111111100110000111000101011000111001111011102221111221112111112212221111212212212112212121122121211112111222112111121111111111", "positions_angstrom": [[4.026, 0.804, 6.104], [9.17, 4.054, 10.531], [7.85, 9.579, 5.258], [6.835, 7.36, 10.292], [6.425, 9.243, 6.016], [7.815, 1.216, 8.472], [9.622, 6.257, 5.933], [5.628, 2.714, 8.751], [2.82, 7.2, 12.429], [2.641, 2.624, 10.654], [9.534, 5.597, 11.15], [0.784, 2.546, 5.413], [5.471, 4.987, 5.464], [0.204, 5.222, 5.233], [9.85, 6.064, 7.552], [4.699, 7.614, 8.602], [6.937, 2.16, 9.47], [1.895, 9.841, 9.444], [6.724, 6.075, 7.525], [5.891, 6.698, 8.92], [10.115, 4.098, 9.257], [3.742, 3.675, 10.23], [0.4, 3.126, 12.607], [9.876, 7.841, 5.586], [8.093, 5.905, 5.424], [2.364, 8.639, 11.811], [2.8, 4.302, 5.352], [1.184, 4.244, 7.426], [6.952, 8.033, 11.725], [6.308, 1.277, 10.684], [1.327, 5.965, 9.588], [2.077, 1.912, 9.34], [9.518, 3.077, 11.8], [4.774, 4.067, 9.028], [5.627, 5.247, 9.662], [3.598, 0.368, 7.638], [8.024, 10.09, 8.382], [0.424, 6.405, 10.868], [4.332, 6.856, 12.17], [4.524, 2.376, 5.948], [1.084, 0.961, 5.716], [5.212, 10.276, 5.632], [9.383, 9.387, 5.828], [9.096, 9.895, 11.337], [0.374, 4.284, 13.714], [3.067, 1.447, 11.735], [1.238, 4.073, 5.814], [2.177, 0.593, 8.426], [4.113, 4.438, 7.605], [6.132, 1.5, 13.309], [6.049, 7.687, 5.617], [1.438, 6.252, 12.164], [2.629, 0.649, 5.236], [8.476, 9.687, 9.874], [6.682, 0.584, 12.073], [6.734, 9.429, 7.618], [9.28, 9.691, 7.433], [1.032, 0.646, 7.304], [7.758, 3.441, 10.074], [1.53, 3.458, 11.497], [0.222, 7.956, 10.505], [10.432, 10.447, 5.135], [4.257, 4.004, 6.048], [8.319, 0.562, 12.134], [6.927, 7.207, 13.181], [1.268, 9.184, 10.741], [8.601, 8.482, 12.048], [0.467, 5.274, 8.446], [2.494, 1.402, 13.243], [6.214, 9.5, 12.042], [0.19, 10.204, 11.473], [6.55, 6.152, 5.931], [5.727, 9.718, 21.899], [8.192, 8.299, 20.556], [3.177, 9.841, 22.012], [6.142, 6.276, 16.175], [5.177, 8.661, 15.494], [1.67, 2.995, 18.328], [0.646, 4.639, 17.777], [10.7, 9.869, 22.055], [10.028, 1.295, 21.702], [2.562, 10.418, 13.919], [0.509, 8.142, 20.101], [9.144, 9.83, 14.57], [9.796, 4.632, 21.569], [1.561, 6.502, 18.215], [7.536, 4.081, 15.699], [10.47, 2.87, 16.673], [4.769, 3.953, 15.604], [0.484, 4.724, 19.896], [3.288, 6.499, 21.94], [8.217, 4.447, 20.385], [8.461, 10.23, 16.502], [0.792, 2.958, 21.848], [8.661, 6.324, 22.03], [6.948, 9.903, 20.329], [1.69, 9.922, 18.441], [9.587, 6.284, 15.291], [5.636, 4.928, 19.951], [0.945, 5.965, 14.452], [5.756, 1.242, 20.093], [5.871, 8.192, 17.45], [4.432, 8.181, 21.45], [2.122, 2.954, 20.323], [0.767, 9.708, 14.75], [2.944, 8.208, 20.036], [1.833, 9.904, 20.406], [0.856, 1.707, 13.322], [4.484, 0.995, 21.703], [0.684, 1.142, 17.77], [2.755, 6.885, 14.088], [9.854, 7.974, 21.607], [0.601, 6.384, 21.911], [4.242, 6.989, 17.74], [3.022, 4.746, 20.095], [4.059, 2.861, 17.898], [6.009, 1.685, 22.711], [5.265, 1.304, 18.06], [0.329, 7.966, 13.978], [8.879, 2.904, 22.411], [7.158, 6.273, 20.512], [8.057, 6.052, 16.578], [8.267, 0.814, 20.981], [0.482, 1.179, 19.973], [4.551, 4.882, 21.604], [2.969, 3.018, 16.091], [1.828, 4.81, 16.036], [7.142, 6.574, 18.418], [7.742, 1.466, 15.731], [3.708, 2.959, 21.773], [10.476, 10.14, 16.547], [6.656, 2.742, 17.978], [5.622, 8.362, 19.746], [5.78, 6.711, 21.886], [2.962, 1.09, 20.181], [1.915, 6.408, 20.342], [8.492, 2.876, 17.065], [6.872, 10.068, 18.082], [6.24, 4.237, 22.39], [2.169, 8.78, 15.956], [2.645, 8.225, 17.791], [3.226, 2.488, 14.173], [6.168, 2.558, 14.966], [7.069, 2.752, 21.471], [9.104, 1.108, 17.957], [5.072, 1.255, 16.01], [3.829, 10.132, 15.634], [5.048, 6.766, 14.303], [5.233, 4.855, 17.78], [4.265, 9.731, 17.672], [9.152, 4.8, 17.735], [8.74, 7.961, 14.107], [2.233, 1.164, 16.361], [7.903, 8.209, 16.333]]}, "run_times": ["melt and quench of 2 cells with the learned potential PET-MAD, 64 runs (154 atoms): 2,725 to 5,747 s each on 4 vCPUs (AMD EPYC, Intel Xeon).", "r²SCAN relaxation in VASP, 128 runs (154 atoms): 889 to 4,118 s each on 16 vCPUs (AMD EPYC, Intel Xeon).", "HSE06 single point in VASP, 4 runs (154 atoms): 1,072 to 1,148 s each on 16 vCPUs (AMD EPYC, Intel Xeon)."]}